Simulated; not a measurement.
{"formula": "BiPtGaO6", "space_group": "P-31c", "property": "plasma frequency and Fermi velocity", "method": {"name": "r²SCAN", "program": "The DFT code and BoltzTraP2 26.3.1", "known_error": "In our tests on 28 metals, its plasma frequencies missed the measured ones by 13% in the median and were mostly too high, most of all in the magnets Fe and FeSn, at 1.7 and 2.6 times the measured."}, "notes": ["BoltzTraP2 interpolated the bands from 140 irreducible k-points. The sums over the Fermi surface are at 300 K, without spin–orbit coupling. The plasma frequency is Drude's, unscreened. All electrons are taken to have one mean free path λ, which isn't calculated. Correlations that make electrons heavier are left out."], "caution": "Some of these results are doubtful; see the notes after them.", "values": {"plasma_frequency_eV": 1.23, "rms_fermi_velocity_1e5_m_per_s": 2.03, "resistivity_times_mean_free_path_1e-16_ohm_m2": 112, "lowest_plasma_frequency_eV": 1.19, "highest_plasma_frequency_eV": 1.25, "resistivity_times_mean_free_path_along_best_axis_1e-16_ohm_m2": 102, "resistivity_times_mean_free_path_along_worst_axis_1e-16_ohm_m2": 118}, "structure": {"cell": {"a": 5.127, "c": 9.09}, "sites": [["Bi", "2b", 0, 0, 0], ["Pt", "2c", "1/3", "2/3", 0.25], ["Ga", "2d", "2/3", "1/3", 0.25], ["O", "12i", -0.0034, 0.3525, 0.1319]], "relaxed_in": "r²SCAN", "starting_structure": "a calculated one from the Alexandria database"}, "ground_state": {"method": "r²SCAN", "program": "dft", "energy_above_hull_meV_per_atom": 87, "magnetic_order": "none"}, "notes_on_the_results": {"notes": ["The plasma frequency is 1.25 eV in the ab plane and 1.19 along c, with a root mean square of 1.23. On their own k-mesh, these sums have 0.16 states per eV and atom at the Fermi level.", "The resistivity times λ is 118 × 10⁻¹⁶ Ω m² in the ab plane and 102 along c, with a harmonic mean of 112.", "In this method it has few carriers, whose number rests on a slight overlap of the bands, so these figures are only rough.", "The remaining notes are on the crystal's structure and ground state.", "Spin–orbit coupling takes the ground state's density of states at the Fermi level from 0.14 to 0.17 per eV per atom."]}, "run_times": {"this_property": ["r²SCAN single point with band energies, 3 runs (18 atoms, 320 k-points): from 9 s (bands at 50 k-points) to 24 s (bands at 320 k-points) on 16 vCPUs (AMD EPYC), summing to 50 s.", "BoltzTraP2, band interpolation and Boltzmann transport, 2 runs (18 atoms): 2 s (4 bands, 50 irreducible k-points) and 2 s (5 bands, 140 irreducible k-points) on 4 vCPUs (Intel Xeon).", "Together these used 14 vCPU-minutes."]}}